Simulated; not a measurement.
{"formula": "C7H8Cl3N4ORe", "space_group": "P-1", "property": "Bader charges", "method": {"name": "r²SCAN+rVV10, with Bader's analysis of the density", "program": "our DFT code", "known_error": "In our tests on over 100 crystals, our DFT code's and VASP's mean charges of an element differed by 0.01 e in the median, and by about 0.3 e at most, in perchlorates, where our DFT code's match a calculation with all the electrons."}, "notes": ["Sites are numbered by element in the order of the structure's list, and are given only where an element's atoms differ by 0.05 e or more.", "A Bader charge is not an oxidation state: in a salt it's usually smaller, and in an alloy it also counts how the atoms share the space.", "Our own script averages the atoms' charges, and gives any maximum of the density on a bond between two like atoms of a non-metal or metalloid to those atoms.", "The values leave out spin–orbit coupling."], "caution": "The crystal's structure or ground state is in some doubt; see the notes after the results.", "values": {"mean_charges_e": {"Re": 2.22, "C": 0.37, "O": -0.75, "N": -0.85, "H": 0.14, "Cl": -0.61}, "charges_of_unlike_sites_e": {"C1": 0.73, "C2": 0.43, "C3": 0.47, "C4": 0.02, "C5": 0.43, "C6": 0.5, "C7": 0.02, "N1": -0.89, "N2": -0.81, "N3": -0.88, "N4": -0.81, "H1": 0.17, "H2": 0.12, "H3": 0.17, "H4": 0.16, "H5": 0.11, "H6": 0.16, "H7": 0.14, "H8": 0.12, "Cl1": -0.58, "Cl2": -0.65, "Cl3": -0.59}, "mean_basin_volumes_Å3": {"Re": 12.0, "C": 10.2, "O": 17.0, "N": 10.2, "H": 5.7, "Cl": 30.9}}, "structure": {"cell": {"a": 6.733, "b": 7.399, "c": 12.209, "alpha": 104.14, "beta": 97.23, "gamma": 102.03}, "sites": [["Re", "2i", 0.1223, 0.1954, 0.2186], ["C", "2i", 0.058, 0.7643, 0.2468], ["C", "2i", 0.1925, 0.8795, 0.4591], ["C", "2i", 0.277, 0.1905, 0.4727], ["C", "2i", 0.2803, 0.0582, 0.5364], ["C", "2i", 0.3147, 0.3339, 0.8487], ["C", "2i", 0.32, 0.0671, 0.8985], ["C", "2i", 0.4421, 0.2477, 0.9056], ["O", "2i", 0.2795, 0.0825, 0.1484], ["N", "2i", 0.1302, 0.2068, 0.8087], ["N", "2i", 0.1295, 0.0431, 0.841], ["N", "2i", 0.1393, 0.9078, 0.3561], ["N", "2i", 0.1929, 0.0985, 0.3625], ["H", "2i", 0.0225, 0.6241, 0.263], ["H", "2i", 0.1719, 0.7687, 0.1908], ["H", "2i", 0.1653, 0.7362, 0.4694], ["H", "2i", 0.328, 0.3453, 0.4993], ["H", "2i", 0.3408, 0.0873, 0.6266], ["H", "2i", 0.3404, 0.4735, 0.833], ["H", "2i", 0.3565, 0.9506, 0.9286], ["H", "2i", 0.398, 0.6916, 0.0538], ["Cl", "2i", -0.0025, 0.6746, 0.9285], ["Cl", "2i", 0.1254, 0.6685, 0.6737], ["Cl", "2i", 0.3644, 0.4913, 0.311]], "relaxed_in": "r²SCAN+rVV10", "starting_structure": "a measured one from the Crystallography Open Database"}, "ground_state": {"method": "r²SCAN+rVV10", "program": "our DFT code", "energy_above_hull_meV_per_atom": 279, "magnetic_order": "none"}, "notes_on_the_results": {"notes": ["The remaining notes are on the crystal's structure and ground state.", "In our tests on crystals of molecules, so narrow a gap in r²SCAN+rVV10 was typically 25 to 40% narrower than HSE06's."]}, "run_times": {"this_property": ["Our DFT code, r²SCAN+rVV10 single point with Bader charges (48 atoms, 90 k-points): 39 s on 16 vCPUs (AMD EPYC)."]}}